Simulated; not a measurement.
{"formula": "ThAl", "space_group": "Cmcm", "property": "magnetic ground state among collinear orders", "method": {"name": "r²SCAN", "program": "dft", "known_error": "On metals with no moment on V to Ni or in an f shell in our tests, it told rightly whether a magnet has a net moment or is an antiferromagnet in 4 of 7, gave moments to 7 of 18 that have no magnetic order, and made weak magnets' moments several times too large. Its competing phases and elements may have used one too. Put on one zero, their energies agreed within 0.13 meV per atom in nine of ten, but about one magnetic run in fifty ended in another state."}, "notes": ["The moments are spins alone, and a site's is that within a sphere whose radius is about 0.4 of its atom's shortest bond.", "The values with spin–orbit coupling rest on a further run, with no atom moved and the spins started along c. All the others leave it out."], "caution": "Some of these results are doubtful; see the notes after them.", "values": {"magnetic_order": "antiferromagnetic", "kind_of_order_is_decided_in_this_method": true, "net_moment_μB_per_formula_unit": 0.0, "site_moments_μB": {"Th": [0.15, -0.15]}, "with_spin_orbit": {"sizes_of_spin_moments_μB": {"Th": 0.14}}, "without_it_on_the_same_k_points": {"sizes_of_spin_moments_μB": {"Th": 0.15}}, "list_of_orders": [{"order": "the ground state's order (spins opposed in none of the Th–Th pairs at 3.91 Å and all at 3.94 Å)", "energy_meV_per_magnetic_atom": -5.6}, {"order": "parallel spins", "energy_meV_per_magnetic_atom": 0}, {"order": "no moments", "energy_meV_per_magnetic_atom": 11.3}]}, "structure": {"cell": {"a": 4.455, "b": 11.514, "c": 4.213}, "sites": [["Th", "4c", 0, 0.144, 0.25], ["Al", "4c", 0, 0.4306, 0.25]], "relaxed_in": "r²SCAN", "starting_structure": "a calculated one from the Materials Project"}, "ground_state": {"method": "r²SCAN", "program": "dft", "energy_above_hull_meV_per_atom": 14}, "notes_on_the_results": {"notes": ["By their coarse meshes of k-points, the list's energies can be several meV off.", "Spins are opposed in 1/3 of the Th–Th pairs at 3.92 Å and in none at 4.21 Å. The spins form alternating (120) layers, 1.8 Å apart. DFT often gives a metal weak moments that the real one lacks, so this one's may not be real.", "This is the lowest state found from 11 collinear starts. The list's distances and energies, per Th, are from rougher runs with fewer k-points, on the structure relaxed from parallel spins. With the two compared states relaxed and with the full k-points, this state lies 6.3 meV per Th below parallel spins."]}}